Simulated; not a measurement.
{"step": "SiH2I2* → SiHI2* + H*", "covered_by": "CH3O*, 12 in the cell, or 7.9 a nm²", "face": "TaSi₂(10-12)", "about": "Part of a network of reactions for the thermal atomic layer deposition of TaSi2 on itself. The slab was cut from the crystal at rev-vdW-DF2's lattice (a = 4.800, c = 6.586 Å), and is 7.6 Å thick, with its lowest 52% of atoms held and Si outermost. In rev-vdW-DF2 it had the lowest surface energy of 24 endings of 6 low-index faces that aren't polar, each in its smallest cell, at chemical potentials midway between those of the film's equilibria with its two neighbouring solids. In rev-vdW-DF2's tests of this slab with Cl, CO and an adatom, a finer k-mesh than the energies' moved an energy of adsorption by up to 0.009 eV (0.6%), a wider cell (where the site was the same) by 0.01 eV (0.7%), and more held layers by 0.06 eV (3.8%), where the percentages are of those energies' mean size.", "method": "Plane-wave PAW DFT in our DFT code. rev-vdW-DF2 made the structures and vibrations, from starts that learned potentials proposed, and r²SCAN+rVV10, optB88-vdW and RPBE are single points on those structures. optB88-vdW is close kin to rev-vdW-DF2, so their agreement shows little. RPBE has no dispersion, so it binds large fragments too weakly, to the slab and to each other. A star marks what is adsorbed. Energies are electronic, with no zero-point energy unless they say so. PET-MAD ran with D3 dispersion. The slab is Ta27Si60, with its lowest 45 atoms held, in a cell of 1.53 nm² by 25 Å, with a dipole correction. Its k-mesh is 2×2 shifted for structures and 3×3 shifted for energies, which are extrapolated from a Gaussian smearing of 0.2 eV. Each energy had a search for lower electronic states. rev-vdW-DF2's also tested for a magnet, and the other methods have spin only where it found one. In a bond or a structure the slab's atoms are marked (s) and the layer's (l), and z is from the slab's highest atom under the layer alone. Atoms count as bonded within 1.22 times the sum of their covalent radii plus 0.1 Å, and hollows of different stacking aren't told apart. Wavenumbers are with the slab held still, so by the reduced mass the stretch of a bond to one of its atoms is too low, by up to about half where that atom is much the lighter. The layer is held still too, so the stretch of a heavy atom's bond to one of its light atoms can be several times too low. The layer's copies are spectators, and whatever the equation names is added to them. Every structure has that same count, which stay whole on the slab but are arranged anew, and its energy is taken against the layer alone, as its own search arranged it, which needn't be the lowest way. What is added can squeeze the spectators into the rest of a small cell, which can cost more than on a wide face at this coverage. Only a metal atom that is added, bare or in a complex, may bond to spectators, and not if one of its ligands is their like. Any other bond to one counts as another species, and so as another step. Whether such a layer would form, or last at a process's temperature, isn't tested here. Each reactant and product is at its lowest found, in a cell of its own with the whole layer. But SiH2I2* was sought by landing the free molecule, so a lower form may lie behind a barrier. A path may pass through such a form, and the values still count from the given one.", "the_layer_alone_in_rev-vdW-DF2": {"copies_by_their_bonds": {"O to 1 Si and 1 Ta": 7, "O to 1 Si": 5}, "it_rebuilds_the_face": "It moves atoms of the slab by up to about 1.5 Å."}, "search": "The learned potential PET-MAD began 18 scans and 40 guesses with the bonds half made, tried tops in 64 further arrangements of the spectators, and refined the lowest. DFT tried 3 of its lowest paths, and a lower one may exist. Moves between sites, of the spectators too, are taken to be faster than the step.", "known_errors": ["Against 15 barriers of small molecules on Ru, Rh, Ir and NiAl, derived from measurements (three are those of functionals that match molecular beams, one of them RPBE), the mean absolute error was 0.41 eV (46% of the mean size) in rev-vdW-DF2, 0.50 (55%) in r²SCAN+rVV10, 0.35 (39%) in optB88-vdW and 0.16 (18%) in RPBE. On average rev-vdW-DF2 put the 7 from the gas 0.56 eV (77%) too low, the 5 splittings on the surface 0.29 eV (31%) too low and the 3 recombinations 0.28 eV (22%) too high. In rev-vdW-DF2, 29 differences between them of over 0.2 eV (0.87 on average) were 58% off, and 86% had the right sign. So rev-vdW-DF2 missed our pass mark (0.2 eV and 25%, with differences under 50% off and 85% right in sign). RPBE met it. Trends between faces are barely tested. No measured case had a halogen, a precursor or a large ligand, or was on Mo or a silicide.", "That check is of clean faces. Among spectators only two values were checked, water's binding among O on Ru and CO's barrier to burning among O on Rh (with 0.44 of a layer, against the measured 0.5), and the mean absolute error was 0.18 eV (20% of the mean size) in rev-vdW-DF2, 0.33 (37%) in r²SCAN+rVV10, 0.18 (21%) in optB88-vdW and 0.27 (30%) in RPBE. These are too few for a pass.", "A lower arrangement may exist. A fragment that is no step's reactant has seldom had such a start.", "Of 161 random states and tops on covered faces, a search twice as long from another seed found one lower by over 0.1 eV for 29 (18%), by 1.12 eV at most, and only a higher one for 25. It found one for 1 of the 2 that had none.", "In 14 random cases with no spin in the narrower cells, VASP's r²SCAN+rVV10 gave the saddles' heights over their two ends within 0.008 eV of this program's on average (1.0% of their mean size), and 0.04 eV at worst."], "outcome": "The top is a saddle that was converged on DFT's forces, with a negative curvature along its mode. DFT relaxations from its two sides gave the structures before and after it. Those could stop at 0.05 eV/Å, so either may be a shelf and no true minimum.", "top_above_the_free_molecule_eV": {"covered": {"r²SCAN+rVV10": -0.02, "optB88-vdW": 0.08, "RPBE": 2.26, "signs": "too near zero to tell"}, "clean": {"rev-vdW-DF2": -1.14, "r²SCAN+rVV10": -1.14, "optB88-vdW": -0.99, "RPBE": -0.07}}, "top_above_the_products_eV": {"covered": {"r²SCAN+rVV10": 0.62, "optB88-vdW": 0.6, "RPBE": 0.68}, "clean": {"rev-vdW-DF2": 0.48, "r²SCAN+rVV10": 0.52, "optB88-vdW": 0.56, "RPBE": 0.39}}, "rise_of_the_top_from_the_clean_face_eV": {"r²SCAN+rVV10": 1.12, "optB88-vdW": 1.07, "RPBE": 2.33, "signs": "agree"}, "rates": {"about": "By transition-state theory, at kT/h over the highest in free energy of the top and the two sides, with no tunnelling, diffusion or count of equivalent paths. Where two fragments meet, a constant is per site, and is to be multiplied by both coverages. The adsorbate's atoms vibrate harmonically on a rigid slab, with imaginary modes and those under 50 cm⁻¹ raised to that, which understates the entropy of what is loosely bound. They leave out the layer's own vibrations and the entropy of its arrangements. The reactants apart have no energy here, so no rise to them is counted.", "°C": [200, 300, 400], "backward": {"rev-vdW-DF2_zero_point_change_to_the_top_eV": -0.08, "rev-vdW-DF2_prefactor_over_the_top_at_300_°C_per_s": "1.3e+13", "log10_rate_constant_per_s": {"rev-vdW-DF2": [6.9, 8.1, 8.9], "r²SCAN+rVV10": [7.3, 8.4, 9.2], "optB88-vdW": [7.5, 8.6, 9.3], "RPBE": [6.7, 7.9, 8.7], "range": [0.8, 0.7, 0.6], "range_without_RPBE": [0.6, 0.5, 0.4]}}}, "in_rev-vdW-DF2": {"apart": {"H*": "H to 1 Si and 1 Ta", "SiHI2*": "Si to 1 Ta"}, "along_the_path": {"before": {"eV_against_the_top_on_the_structures_mesh": 0.0, "parting_Si2–H4_Å": 1.82, "bonded": "Si to 1 Si and 1 Ta; H to 1 Ta"}, "top": {"eV_against_the_top_on_the_structures_mesh": 0.0, "parting_Si2–H4_Å": 2.04, "bonded": "Si to 1 Si and 1 Ta; H to 1 Ta"}, "after": {"eV_against_the_top_on_the_structures_mesh": -0.24, "parting_Si2–H4_Å": 3.2, "bonded": "Si to 1 Si; H to 1 Si and 1 Ta"}}, "at_the_top": {"bonds_to_the_slab_Å": {"Si2–Si(s)": [2.45], "Si2–Ta(s)": [3.29], "H4–Ta(s)": [1.9]}, "own_bonds_Å": {"I1–Si2": 2.63, "Si2–H3": 1.49, "Si2–I5": 2.75}, "bader_charge_e": -0.97, "bader_charges_e": {"I1": -0.46, "Si2": 1.1, "H4": -0.43, "I5": -0.52}, "work_function_eV": {"the_layer_alone": 3.07, "with_it": 3.75}, "wavenumbers_cm-1": "103i 37 47 56 62 68 92 197 274 317 533 589 787 1386 2093", "to_the_nearest_spectators_Å": ["H3–H(l) 1.74", "I5–H(l) 2.79", "I1–H(l) 2.99"], "structure_Å": "I1 0.00 0.00 2.92; Si2 -0.25 -1.61 0.85; H3 1.16 -2.09 0.91; H4 0.53 -0.08 -0.26; I5 -1.01 -3.64 2.55; Ta(s) 0.68 -0.50 -2.11; Si(s) -1.60 -1.57 -1.19; H(l) 1.74 -3.69 1.25; H(l) -3.39 -3.78 1.11; H(l) 1.87 1.99 1.70"}}, "notes": ["In rev-vdW-DF2 the reactant's state has a rearranged layer and slab, which by themselves lie 0.90 eV below those against which the top is taken. The path wasn't joined to it, so no energy or rate is taken from that state.", "The clean face's top is no saddle.", "Where a top lies below the reactants or the products, the barrier is only the rise to the higher of those."], "doubts": ["Some of these results are doubtful; see the notes after them."], "notes_on_the_results": {"doubts": ["H*, with the layer, moves an atom of the slab by about 1.41 Å, so it doesn't simply lie on the face as that was cut.", "SiHI2*, with the layer, moves an atom of the slab by about 1.14 Å, so it doesn't simply lie on the face as that was cut.", "In rev-vdW-DF2 2 of 5 starts of SiHI2* on the clean face didn't stay as they were. The lowest of those became SiHI* + I*, 0.58 eV below the given state, which may be short-lived.", "The top, with the layer, moves an atom of the slab by about 1.16 Å, so it doesn't simply lie on the face as that was cut."]}, "run_times": ["a search for a fragment's layers with the learned potential PET-MAD (197 atoms): 11,168 s on 16 vCPUs (AMD EPYC).", "anneals by molecular dynamics, and relaxations with a learned potential, and not DFT (147 atoms): 72 s on one shared H100.", "relaxations with a learned potential, and not DFT (147 atoms): 4 s on one shared H100.", "rev-vdW-DF2 relaxation of a slab in our DFT code, 5 runs (147 atoms): 308 to 552 s each on 16 vCPUs (AMD EPYC, Intel Xeon).", "rev-vdW-DF2 single point on a slab in our DFT code, with a search for lower electronic states, 3 runs (147 to 152 atoms): 45 to 602 s each on 16 vCPUs (AMD EPYC, Intel Xeon).", "a search for a fragment's poses with the learned potential PET-MAD (92 atoms): 1,098 s on 16 vCPUs (AMD EPYC).", "a search for a step's saddles with the learned potential PET-MAD, 2 runs (92 to 152 atoms): 696 to 3,647 s each on 16 vCPUs (AMD EPYC, Intel Xeon).", "a search for a fragment's poses among spectators with the learned potential PET-MAD (152 atoms): 2,491 s on 16 vCPUs (AMD EPYC).", "rev-vdW-DF2 search for a saddle and its ends in our DFT code, with the learned potential PET-MAD choosing the steps (152 atoms): 2,900 s on 16 vCPUs (AMD EPYC).", "r²SCAN+rVV10 single point on a slab in our DFT code, with a search for lower electronic states, 2 runs (147 to 152 atoms): 215 to 237 s each on 16 vCPUs (AMD EPYC).", "optB88-vdW single point on a slab in our DFT code, with a search for lower electronic states, 2 runs (147 to 152 atoms): 154 to 198 s each on 16 vCPUs (AMD EPYC, Intel Xeon).", "RPBE single point on a slab in our DFT code, with a search for lower electronic states, 2 runs (147 to 152 atoms): 90 to 110 s each on 16 vCPUs (AMD EPYC, Intel Xeon).", "rev-vdW-DF2 force constants of an adsorbate by finite differences in our DFT code (152 atoms): 911 s on 16 vCPUs (Intel Xeon)."]}